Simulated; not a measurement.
{"material": "amorphous Ga₃₀S₇₀", "nominal_atomic_percent": {"Ga": 30.0, "S": 70.0}, "how_its_cells_were_made": "A learned potential (a NEP) cooled 6 melts of about 100 atoms (starting temperature 1200 K) at 0.7 K/ps, under 0.3 GPa, and another, PET-MAD, annealed them. VASP, in r²SCAN+rVV10 without spin, then relaxed each glass's atoms and volume at 0 K. The melts were cooled under a load, which was chosen to bring six trial glasses near their measured densities. So fast a quench leaves more disorder than a real glass has, and the composition may really crystallise or unmix.", "cell": "Number 1 of 6. One cell's values scatter about the glass's.", "atoms_in_the_cell": {"Ga": 30, "S": 70}, "structure": {"method": "A learned potential's quench, last relaxed in r²SCAN+rVV10 by our DFT code.", "cubic_cell_side_angstrom": 13.578, "positions_angstrom": {"Ga": [[6.05, 4.86, 0.24], [12.08, 11.28, 8.86], [6.28, 0.82, 5.74], [1.83, 10.3, 8.46], [8.74, 11.76, 7.33], [2.82, 8.21, 5.52], [1.56, 5.64, 12.45], [4.89, 11.32, 5.7], [0.21, 2.07, 0.93], [2.86, 6.66, 8.51], [8.57, 4.38, 5.99], [2.76, 10.36, 2.66], [10.02, 5.72, 9.3], [4.61, 7.36, 11.84], [1.47, 3.76, 6.07], [9.93, 1.72, 2.15], [11.97, 2.63, 7.15], [8.02, 13.08, 13.22], [4.07, 3.93, 10.99], [0.95, 12.08, 0.27], [8.75, 12.43, 10.28], [12.98, 1.69, 4.31], [6.24, 9.9, 3.45], [4.61, 5.06, 5.89], [6.07, 3.46, 3.05], [6.13, 1.21, 11.71], [9.78, 1.21, 5.65], [11.46, 11.84, 12.58], [13.26, 4.69, 9.2], [11.7, 4.97, 12.3]], "S": [[8.6, 13.3, 1.9], [0.87, 11.88, 11.16], [5.2, 9.23, 10.58], [7.99, 5.66, 8.09], [4.57, 11.54, 3.37], [4.49, 4.29, 1.7], [6.73, 10.05, 5.65], [12.74, 10.52, 10.99], [9.94, 8.12, 9.82], [0.32, 5.6, 1.04], [6.14, 3.49, 11.82], [1.57, 1.01, 4.33], [7.91, 4.31, 1.63], [2.65, 7.49, 12.91], [0.6, 7.62, 5.83], [8.25, 8.59, 10.73], [11.1, 1.65, 12.37], [0.86, 3.92, 2.1], [9.33, 11.35, 2.4], [12.78, 2.84, 12.57], [4.68, 13.23, 6.73], [9.95, 9.99, 6.43], [9.25, 11.27, 12.29], [5.29, 7.87, 2.89], [11.76, 5.8, 7.95], [9.74, 4.75, 11.28], [2.87, 4.67, 4.6], [13.31, 6.05, 11.08], [12.47, 11.44, 0.89], [5.8, 13.21, 13.23], [12.11, 1.07, 2.28], [6.46, 6.87, 12.99], [2.99, 10.28, 6.43], [6.6, 2.45, 7.42], [6.61, 4.94, 4.8], [11.2, 9.35, 7.86], [11.91, 0.53, 5.99], [3.28, 8.1, 3.24], [1.79, 4.63, 8.21], [8.88, 2.85, 0.51], [2.3, 3.57, 12.24], [2.58, 10.57, 0.48], [13.39, 8.95, 2.81], [1.23, 8.13, 8.79], [1.84, 1.51, 6.31], [0.31, 11.78, 7.71], [4.47, 5.91, 9.99], [0.74, 10.4, 3.85], [2.54, 10.87, 10.61], [11.95, 0.1, 11.37], [4.4, 7.13, 6.84], [4.69, 3.07, 7.31], [7.18, 11.64, 8.93], [8.34, 7.25, 6.78], [9.62, 2.79, 7.35], [8.41, 0.88, 11.32], [13.49, 7.18, 3.99], [4.82, 0.69, 9.85], [12.87, 2.49, 9.15], [11.86, 5.85, 0.81], [12.83, 3.8, 5.33], [3.68, 2.23, 9.35], [1.78, 0.54, 0.65], [10.39, 12.8, 8.69], [7.83, 10.11, 1.81], [9.51, 2.79, 4.08], [5.79, 1.36, 3.63], [9.64, 6.37, 5.44], [8.28, 13.13, 5.53], [6.61, 8.28, 9.47]]}}, "density": {"method": "The volume that VASP's r²SCAN+rVV10 gave after the learned potential's quench.", "known_error": "It was about 4% under the measured density in 32 chalcogenide glasses and films.", "g_per_cm3": 2.88}, "thermal_conductivity": {"method": "Calculated by the harmonic theory of Allen and Feldman, in r²SCAN+rVV10 without spin, by our plane-wave PAW DFT code. That relaxed the cell's atoms again at its volume, to 0.003 eV/Å, and found its force constants by perturbation theory, at 420 eV and Γ. They were interpolated to 4×4×4 wavevectors. The long-ranged forces of the Born charges are left out in this cell, where the filled and empty levels at that k-point, which may be a defect's, lie within 0.5 eV, and the levels there are smeared by 0.05 eV. A mode's diffusivity sums its couplings to the others by the heat flux, and we gave that sum's delta function a Gaussian's standard deviation of 0.61 meV, which is four spacings of the lower half of the modes. The modes have Bose–Einstein statistics, and the structure is frozen at every temperature. Anharmonicity, the long free paths of sound waves, any electrons' heat and a film's interfaces are left out.", "known_error": "It usually reads low, and it failed its check on changes. For about 35 chalcogenide glasses and films at room temperature, it gave a median of about 0.75 of the measured value, and 0.6 to 1.15 for eight in ten. Most bulk selenides read about 0.7, as did Ge₂Sb₂Te₅, the best-measured film, while one laboratory's films and two Te-rich glasses mostly read high. It followed the changes among bulk Ge–Ga–Se glasses, but among like tellurides it did worse than assuming none. Other temperatures are unchecked, and many such glasses soften or crystallise below 600 K.", "at_300_k_w_per_m_k": 0.22, "along_x_y_and_z_at_300_k_w_per_m_k": [0.239, 0.192, 0.228], "by_temperature_w_per_m_k": {"100 K": 0.18, "150 K": 0.201, "200 K": 0.211, "250 K": 0.217, "300 K": 0.22, "400 K": 0.224, "500 K": 0.225, "600 K": 0.226}}, "run_times": ["r²SCAN+rVV10 relaxation, perturbation theory and Allen–Feldman sums in our DFT code (100 atoms): 638 s on 16 vCPUs (AMD EPYC)."]}